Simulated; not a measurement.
{"formula": "Hf3ZrCo", "space_group": "Cmmm", "property": "electric field gradients and quadrupole couplings", "method": {"name": "r²SCAN", "program": "dft", "known_error": "In our tests on 74 crystals, 83 quadrupole couplings of various elements lay typically 10% from the measured ones, and within 25% four times in five, though small ones can be far off."}, "notes": ["The gradients are for atoms at rest. Vzz is the tensor's principal value of largest size. A coupling is the size of eQVzz/h, for the isotope's tabulated quadrupole moment Q (Stone, IAEA, INDC(NDS)-0833, 2021). A site's number counts its element's sites in the structure's order.", "Spin–orbit coupling is left out, which can move the gradients at and beside Hf. In our tests it moved some heavy elements' by next to nothing, and Bi's in Bi₂Se₃ by over half.", "The remaining notes are on the crystal's structure and ground state.", "r²SCAN puts the magnetic metals Cr, Fe and Co too low in energy beside many of their compounds, so one that has been made can seem unstable, most of all where that element is among its competing phases."], "caution": "Some of these results are doubtful; see the notes after them.", "values": {"sites": {"Hf1": {"Vzz_1e21_V_per_m2": -12.9, "asymmetry": 0.35, "isotope": "177Hf", "quadrupole_coupling_size_MHz": 1049, "highest_NQR_line_MHz": 222}, "Hf2": {"Vzz_1e21_V_per_m2": -13.0, "asymmetry": 0.06, "isotope": "177Hf", "quadrupole_coupling_size_MHz": 1060, "highest_NQR_line_MHz": 227}, "Hf3": {"Vzz_1e21_V_per_m2": 5.25, "asymmetry": 0.7, "isotope": "177Hf", "quadrupole_coupling_size_MHz": 428, "highest_NQR_line_MHz": 87.0}, "Zr": {"Vzz_1e21_V_per_m2": -5.1, "asymmetry": 0.07, "isotope": "91Zr", "quadrupole_coupling_size_MHz": 21.7, "highest_NQR_line_MHz": 6.51}, "Co": {"Vzz_1e21_V_per_m2": -4.17, "asymmetry": 0.23, "Vzz_axis": "along b", "isotope": "59Co", "quadrupole_coupling_size_MHz": 42.3, "highest_NQR_line_MHz": 9.02}}}, "structure": {"cell": {"a": 8.909, "b": 13.714, "c": 3.288}, "sites": [["Hf", "2a", 0, 0, 0], ["Hf", "2c", 0.5, 0, 0.5], ["Hf", "8p", 0.1964, 0.3586, 0], ["Zr", "4j", 0, 0.1991, 0.5], ["Co", "4h", 0.2169, 0, 0.5]], "relaxed_in": "r²SCAN", "starting_structure": "a calculated one from the Alexandria database"}, "ground_state": {"method": "r²SCAN", "program": "dft", "energy_above_hull_meV_per_atom": 80, "magnetic_order": "none"}, "notes_on_the_results": {"notes": ["By Löwdin's projections, Co's d orbitals hold 7.92 electrons, and dxy + dx²−y² − (dxz + dyz)/2 − dz² is +0.08, with z along the axis of Vzz. These counts move charge from anions to cations, so they compare only between sites with like neighbours, and to about 0.03 electron. A positive imbalance makes Vzz more positive, but uneven p orbitals, which aren't counted, often outweigh it.", "At Hf1, Hf2, Hf3 and Zr, a coarser mesh of k-points may change the gradient by up to a quarter, or by 0.04 × 10²¹ V/m² where it is small."]}, "run_times": {"this_property": ["r²SCAN single point with electric field gradients, 2 runs (10 atoms): 53 s (960 k-points) and 87 s (1,920 k-points) on 16 vCPUs (Intel Xeon).", "r²SCAN single point (10 atoms, 468 k-points): 46 s on 4 vCPUs (AMD EPYC).", "Together these used 40 vCPU-minutes."]}}